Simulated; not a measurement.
{"formula": "BN", "space_group": "Fmm2", "property": "Raman spectrum", "method": {"name": "harmonic modes at Γ, from force constants by displacements in r²SCAN+rVV10, and Born charges and Raman tensors by perturbation theory in r²SCAN, with Placzek's formula for a powder's areas at 532 nm and 300 K, off resonance", "program": "The DFT code, with our own scripts for the modes, their symmetries and their areas", "known_error": "In our tests on 40 insulators, half of 110 measured Raman lines were met within 1.4%, and nine in ten within 7%; the line of largest area was the one that is measured strongest in 8 of 10 crystals (whose spectra we took from memory), and no efficiency was set against a measured one."}, "notes": ["Strongest means of largest area. Widths aren't calculated, and a narrow line may stand taller.", "Wavevectors q are in the reciprocal axes of the conventional cell.", "The remaining notes are on the crystal's structure and ground state.", "The gap in r²SCAN+rVV10 is typically 20 to 30% too narrow, by our tests."], "caution": "Some of these results are doubtful; see the notes after them.", "structure": {"cell": {"a": 2.502, "b": 6.587, "c": 4.327}, "sites": [["B", "4a", 0, 0, 0], ["N", "4a", 0, 0, 0.3335]], "relaxed_in": "r²SCAN+rVV10", "starting_structure": "a calculated one from the Materials Project"}, "values": {"lines_allowed_by_symmetry": 3, "strongest_line_cm-1": 1372, "strongest_line_percent_of_area": 51, "strongest_line_efficiency_1e-9_per_cm_per_sr": 130, "total_efficiency_1e-9_per_cm_per_sr": 250, "lines": [{"frequency_cm-1": 768, "symmetry": "B2", "area_percent_of_strongest": 2, "kinetic_energy_and_motion": "B 56%, N 44%"}, {"frequency_cm-1": 1372, "symmetry": "A1", "area_percent_of_strongest": 100, "kinetic_energy_and_motion": "B 56%, N 44%"}, {"frequency_cm-1": 1372, "symmetry": "B1", "area_percent_of_strongest": 94, "kinetic_energy_and_motion": "B 56%, N 44%"}], "optical_modes_by_where_symmetry_allows_them": {"Raman and infrared": "A1 + B1 + B2"}, "mean_electronic_permittivity": 3.85}, "measured": ["Measured on BN (zincblende, F-43m): electronic permittivity 4.46 (300 K).", "Measured on BN (F-43m): electronic permittivity 4.5.", "Measured on BN (zincblende, F-43m): electronic permittivity 4.5."], "ground_state": {"method": "r²SCAN+rVV10", "program": "dft", "energy_above_hull_meV_per_atom": 0, "magnetic_order": "none"}, "notes_on_the_results": {"notes": ["The line at 1372 cm⁻¹ is 94% as strong as the strongest, so a small error could make them change places.", "A spectrum might not resolve the strongest and the line at 1372.5 cm⁻¹. As one line, they would have an efficiency of 243 × 10⁻⁹ per cm and steradian, but only vibrations that symmetry makes equal count as one line here.", "Polar modes are given at their transverse frequencies, with only the Raman area that is scattered within about 15 cm⁻¹ of those. Their longitudinal and oblique waves scatter at other frequencies, up to 1622 cm⁻¹, and are left out of the lines, the total and the shares.", "Its harmonic spectrum, by frozen waves, has a mode of 43i cm⁻¹ at the zone-boundary point q = (0, 1, 0), so the crystal may distort at 0 K, and all of this is for the undistorted structure."]}, "run_times": {"this_property": ["r²SCAN+rVV10 finite-difference Γ-point phonons with their ground state (2 atoms, 480 k-points): 5 s on 4 vCPUs (AMD EPYC 9R45).", "r²SCAN DFPT permittivity and Born charges with their ground state (2 atoms, 480 k-points, further k-points of its own for the field's response): 5 s on 4 vCPUs (Intel Xeon 6975P-C).", "r²SCAN DFPT Raman tensors and χ⁽²⁾ with their ground state (2 atoms, 7×7×7 k-mesh, 11×11×11 k-mesh for the density and further k-points of its own for the field's response): 7 s on 16 vCPUs (AMD EPYC).", "Together these used 2.5 vCPU-minutes."]}}